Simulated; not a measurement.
{"material": "Co(0001) on Li₂O(111) (antifluorite structure)", "family": "metal films on oxides and halides", "design": {"metal": "Co(0001)", "substrate": "Li2O(111)"}, "interface": "Co(0001) on Li₂O(111) (antifluorite structure)", "metal_structure": "hcp", "model": "A clean film on a clean face, at 0 K. It is strained to a common cell with at least six of its atoms to a layer, and never to a smaller one or a multiple of that, even where the two lattices match, so it usually meets the face at many different sites. The work of adhesion is the work to part them, or twice the metal's surface energy if that is less. The contact angle follows from it by the Young–Dupré equation.", "method": "r²SCAN+rVV10 with PAW at 450 eV, in the DFT code. The learned potential PET-MAD searched for the face's reconstruction and the film's placing, and DFT relaxed the lowest that it found, with the ceramic's lower half held and the film's outer layers rigid. There is no dipole correction. Each material's crystal and surface energy, and an insulator's band edges, were calculated once beforehand, and aren't among this design's timed runs.", "check_against_measurements": {"summary": "The work of adhesion was compared with published wetting, mostly read at second hand (Harding 1970, Ogino 1973, Li 1992, Gladkikh 2015, and others). Nearly all is of liquid drops, whose works were divided by 0.78, the median ratio of the liquids' measured tensions to the calculated surface energies. On 46 pairs, changes were 0.73 J/m² off, against 0.84 for predicting none, but changes of substrate alone were no better than predicting none, and Fe, Co and Ni on silica came out about 1 J/m² too low. So the least change is supported only for a change of metal. A single contact angle, fitted to all pairs, does better, at 0.60. Pairs that reacted in the laboratory were left out, though some are allowed here, such as Ti on MgO. The angle was not scored, and the height and the barrier are unchecked. Three pairs that were found later, on Y₂O₃ and BaTiO₃, were missed by 0.4 to 0.6 J/m², and leave those figures nearly as they are. Only 16 of the listed crystals were compared, so the rest are unchecked, as are films of Sb, Bi and compounds.", "properties": {"work of adhesion": {"bar": "missed, with an error in a change of 0.73 J/m² where at most 0.45 was allowed, and 73% of signs right where 80% were needed", "least_change_taken_as_resolved": "0.8 J/m²"}}, "failed": {"a work of adhesion's change between two substrates": "an error in a change of 0.68 J/m², against a bar of 0.45 and 0.60 for predicting no change"}}, "warnings": ["The pair was screened for reactions by a potential with no spin, which can miss this metal's."], "work_of_adhesion_J_per_m2": 0.65, "work_to_part_J_per_m2": 0.65, "work_to_part_before_sides_relax_J_per_m2": 0.68, "work_to_part_by_PET_MAD_J_per_m2": 0.62, "given_back_as_sides_relax_J_per_m2": {"film": 0.02, "ceramic": 0.01}, "contact_angle_degrees": 138, "metal_surface_energy_J_per_m2": 2.55, "ceramic_surface_energy_mean_of_both_faces_J_per_m2": 0.76, "first_layer_above_highest_ceramic_atom_angstrom": 2.52, "first_layer_to_nearest_ceramic_atom": {"Co–Li": {"least_angstrom": 2.62, "mean_angstrom": 2.77, "film_atoms": 7, "film_atoms_near_the_least": 7, "near_means_within_angstrom": 0.35}, "Co–O": {"least_angstrom": 3.19, "mean_angstrom": 3.4, "film_atoms": 7, "film_atoms_near_the_least": 6, "near_means_within_angstrom": 0.35}}, "in_the_top_angstrom_of_a_cell_of_the_bare_face": "1 Li and 1 O", "area_angstrom2": 36.0, "film_principal_strains": [-0.0106, -0.0106], "angle_as_laid_between_film_shortest_in_plane_bond_and_face_shortest_repeat_degrees": 19.1, "k_mesh": [5, 5, 1], "electron_barrier_with_HSE06_edges_eV": 4.95, "ceramic_HSE06_gap_on_its_mesh_eV": 6.67, "barrier_range_over_the_middle_atoms_eV": 0.13, "barrier_definition": "The bulk's HSE06 conduction edge, lined up on the electrostatic potential at the slab's middle atoms, less the slab's r²SCAN+rVV10 Fermi level. The range is the span of those atoms' line-ups. That span is between single sites of a thin, relaxed slab, and isn't the mean's error. In 173 test designs the innermost atoms alone moved the mean by at most about 0.25 eV.", "bulk_HSE06_and_r2SCAN_edges_seconds_on_16_CPUs": 6, "structure_relaxed_by_PET_MAD": {"cell_angstrom": [[6.452, 0.0, 0.0], [3.226, 5.587, 0.0], [0.0, 0.0, 28.626]], "elements": ["Li", "Li", "Li", "Li", "O", "O", "O", "O", "Li", "Li", "Li", "Li", "Li", "Li", "Li", "Li", "O", "O", "O", "O", "Li", "Li", "Li", "Li", "Li", "Li", "Li", "Li", "O", "O", "O", "O", "Li", "Li", "Li", "Li", "Li", "Li", "Li", "Li", "O", "O", "O", "O", "Li", "Li", "Li", "Li", "Co", "Co", "Co", "Co", "Co", "Co", "Co", "Co", "Co", "Co", "Co", "Co", "Co", "Co", "Co", "Co", "Co", "Co", "Co", "Co", "Co", "Co", "Co", "Co", "Co", "Co", "Co", "Co"], "positions_angstrom": [[3.221, 1.859, 5.5], [4.834, 4.652, 5.5], [6.447, 1.859, 5.5], [8.06, 4.652, 5.5], [1.609, 0.928, 6.133], [3.222, 3.721, 6.133], [4.835, 0.928, 6.133], [6.448, 3.721, 6.133], [9.673, 5.585, 6.797], [8.06, 2.791, 6.797], [6.447, 5.585, 6.797], [4.834, 2.791, 6.797], [1.613, 0.929, 8.118], [3.226, 3.723, 8.118], [4.839, 0.929, 8.118], [6.451, 3.723, 8.118], [0.002, 0.0, 8.782], [1.615, 2.794, 8.782], [3.228, 0.0, 8.782], [4.841, 2.794, 8.782], [3.226, 1.862, 9.442], [4.839, 4.656, 9.442], [6.452, 1.862, 9.442], [8.064, 4.656, 9.442], [-0.0, 0.001, 10.763], [1.612, 2.795, 10.764], [3.225, 0.001, 10.765], [4.838, 2.794, 10.763], [3.228, 1.863, 11.408], [4.84, 4.658, 11.407], [6.452, 1.864, 11.408], [8.064, 4.657, 11.41], [1.609, 0.935, 12.082], [3.224, 3.726, 12.082], [4.842, 0.932, 12.082], [6.446, 3.724, 12.084], [3.223, 1.862, 13.418], [4.836, 4.66, 13.424], [6.453, 1.866, 13.432], [8.059, 4.659, 13.426], [1.611, 0.942, 14.04], [3.224, 3.724, 14.032], [4.848, 0.931, 14.047], [6.442, 3.723, 14.05], [6.452, 0.002, 14.762], [8.068, 2.804, 14.762], [3.215, 0.007, 14.798], [4.828, 2.788, 14.76], [8.25, 4.082, 17.268], [10.576, 4.87, 17.271], [11.024, 7.243, 17.242], [12.863, 5.672, 17.339], [13.317, 8.054, 17.266], [15.152, 6.476, 17.228], [12.42, 3.284, 17.233], [11.937, 8.326, 19.155], [11.028, 3.538, 19.153], [11.467, 5.931, 19.176], [13.335, 4.327, 19.173], [13.791, 6.749, 19.172], [9.175, 5.143, 19.153], [16.088, 7.53, 19.13], [8.256, 4.074, 21.123], [10.56, 4.873, 21.123], [11.021, 7.267, 21.123], [12.864, 5.671, 21.123], [13.325, 8.065, 21.123], [15.168, 6.469, 21.123], [12.403, 3.276, 21.123], [11.942, 8.331, 23.126], [11.021, 3.542, 23.126], [11.482, 5.937, 23.126], [13.325, 4.34, 23.126], [13.786, 6.735, 23.126], [9.177, 5.139, 23.126], [16.09, 7.533, 23.126]]}, "structure_relaxed_by_DFT": {"cell_angstrom": [[6.452, 0.0, 0.0], [3.226, 5.587, 0.0], [0.0, 0.0, 28.626]], "elements": ["Li", "Li", "Li", "Li", "O", "O", "O", "O", "Li", "Li", "Li", "Li", "Li", "Li", "Li", "Li", "O", "O", "O", "O", "Li", "Li", "Li", "Li", "Li", "Li", "Li", "Li", "O", "O", "O", "O", "Li", "Li", "Li", "Li", "Li", "Li", "Li", "Li", "O", "O", "O", "O", "Li", "Li", "Li", "Li", "Co", "Co", "Co", "Co", "Co", "Co", "Co", "Co", "Co", "Co", "Co", "Co", "Co", "Co", "Co", "Co", "Co", "Co", "Co", "Co", "Co", "Co", "Co", "Co", "Co", "Co", "Co", "Co"], "positions_angstrom": [[3.221, 1.859, 5.5], [4.834, 4.652, 5.5], [6.447, 1.859, 5.5], [8.06, 4.652, 5.5], [1.609, 0.928, 6.133], [3.222, 3.721, 6.133], [4.835, 0.928, 6.133], [6.448, 3.721, 6.133], [9.673, 5.585, 6.797], [8.06, 2.791, 6.797], [6.447, 5.585, 6.797], [4.834, 2.791, 6.797], [1.613, 0.929, 8.118], [3.226, 3.723, 8.118], [4.839, 0.929, 8.118], [6.451, 3.723, 8.118], [0.002, 0.0, 8.782], [1.615, 2.794, 8.782], [3.228, 0.0, 8.782], [4.841, 2.794, 8.782], [3.226, 1.862, 9.442], [4.839, 4.656, 9.442], [6.452, 1.862, 9.442], [8.064, 4.656, 9.442], [0.0, -0.004, 10.75], [1.612, 2.79, 10.75], [3.226, -0.004, 10.75], [4.839, 2.79, 10.749], [3.226, 1.856, 11.423], [4.838, 4.651, 11.424], [6.45, 1.858, 11.425], [8.063, 4.651, 11.425], [1.612, 0.926, 12.06], [3.226, 3.717, 12.058], [4.839, 0.925, 12.061], [6.449, 3.718, 12.061], [3.224, 1.854, 13.395], [4.835, 4.646, 13.394], [6.453, 1.853, 13.399], [8.067, 4.645, 13.391], [1.613, 0.925, 14.043], [3.224, 3.713, 14.035], [4.842, 0.916, 14.048], [6.446, 3.712, 14.049], [6.45, -0.012, 14.698], [8.065, 2.787, 14.698], [3.229, -0.02, 14.693], [4.836, 2.778, 14.698], [8.271, 4.094, 17.223], [10.57, 4.865, 17.233], [11.027, 7.239, 17.196], [12.866, 5.686, 17.305], [13.312, 8.086, 17.225], [15.139, 6.488, 17.174], [12.438, 3.307, 17.18], [11.941, 8.335, 19.154], [11.034, 3.547, 19.153], [11.479, 5.947, 19.181], [13.331, 4.34, 19.174], [13.798, 6.749, 19.174], [9.18, 5.154, 19.151], [16.092, 7.541, 19.125], [8.26, 4.081, 21.229], [10.564, 4.88, 21.229], [11.024, 7.274, 21.229], [12.868, 5.678, 21.229], [13.329, 8.072, 21.229], [15.172, 6.476, 21.229], [12.407, 3.283, 21.229], [11.946, 8.338, 23.233], [11.024, 3.549, 23.233], [11.485, 5.944, 23.233], [13.329, 4.347, 23.233], [13.789, 6.742, 23.233], [9.181, 5.146, 23.233], [16.093, 7.54, 23.233]]}, "run_times": ["search of a film's placings with PET-MAD (76 atoms): 56 s on 16 vCPUs (AMD EPYC).", "r²SCAN+rVV10 relaxation of a slab, 5 runs (28 to 76 atoms): 37 to 313 s each on 16 vCPUs (AMD EPYC).", "r²SCAN+rVV10 levels of a slab (76 atoms): 182 s on 16 vCPUs (AMD EPYC)."]}